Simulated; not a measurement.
{"formula": "Rb2SiP4O13", "space_group": "P-1", "property": "refractive index and optical absorption", "method": {"name": "r²SCAN by independent particles, moved to HSE06's gap, without excitons, local fields, phonons or spin–orbit coupling", "program": "dft", "known_error": "In our tests on 54 crystals with direct gaps over 1.2 eV, it missed the refractive index measured below the gap by 3% on average, while Abbe numbers were about a quarter too high, and absorption near the edge was often only half the measured."}, "notes": ["The onsets share the error of HSE06's gap. In our tests on 19 crystals other than halides to which it gave over 6 eV, HSE06 missed the measured gap, mostly an edge of absorption, by 0.65 eV on average, and was usually too narrow.", "The remaining notes are on the crystal's structure and ground state.", "The gap in r²SCAN is typically 20 to 30% too narrow, by our tests."], "values": {"refractive_index_at_long_wavelengths": 1.56, "electronic_permittivity": 2.42, "refractive_index_at_589_nm": 1.57, "refractive_index_at_589_nm_by_polarisation": {"at 43° from b": 1.56, "at 36° from a": 1.56, "at 16° from c": 1.58}, "birefringence_at_long_wavelengths": 0.02, "birefringence_at_589_nm": 0.021, "abbe_number": 88, "onset_of_direct_absorption_at_1_per_μm_eV": 8.12, "onset_above_band_gap_eV": 0.8, "onset_of_direct_absorption_at_10_per_μm_eV": 9.31, "direct_absorption_at_589_nm_per_μm": 0, "efficiency_of_an_ideal_solar_cell_0.5_μm_thick_by_direct_absorption_percent": 0.0}, "structure": {"cell": {"a": 4.865, "b": 7.73, "c": 15.182, "alpha": 84.41, "beta": 83.92, "gamma": 81.97}, "sites": [["Rb", "2i", 0.172, 0.2464, 0.4884], ["Rb", "2i", 0.226, 0.1883, 0.9704], ["Si", "2i", 0.0469, 0.4343, 0.2412], ["P", "2i", 0.1745, 0.9108, 0.6924], ["P", "2i", 0.1826, 0.8131, 0.2118], ["P", "2i", 0.3945, 0.7188, 0.8501], ["P", "2i", 0.4851, 0.5839, 0.3368], ["O", "2i", 0.0141, 0.1016, 0.7081], ["O", "2i", 0.0408, 0.2166, 0.2899], ["O", "2i", 0.0536, 0.653, 0.1933], ["O", "2i", 0.2036, 0.4871, 0.6715], ["O", "2i", 0.2196, 0.5812, 0.8266], ["O", "2i", 0.2303, 0.937, 0.134], ["O", "2i", 0.2965, 0.3582, 0.1555], ["O", "2i", 0.3029, 0.7934, 0.936], ["O", "2i", 0.3138, 0.448, 0.3096], ["O", "2i", 0.3214, 0.922, 0.6027], ["O", "2i", 0.3721, 0.8739, 0.77], ["O", "2i", 0.3846, 0.6497, 0.424], ["O", "2i", 0.4584, 0.7433, 0.2578]], "relaxed_in": "r²SCAN", "starting_structure": "a measured one from the Crystallography Open Database"}, "ground_state": {"method": "r²SCAN", "program": "dft", "energy_above_hull_meV_per_atom": 0, "magnetic_order": "none"}, "notes_on_the_results": {"notes": ["Every transition is moved up by 1.13 eV, which makes the least direct gap 7.34 eV, as in HSE06. That is also its band gap, to within 0.02 eV.", "The transition across r²SCAN's least direct gap, at Γ, is weak: its Kane energy 2|p|²/m is 0.01 eV, as a mean over polarisations. That is summed over the 2 transitions within about 0.03 eV of the lowest. The first transition at that point whose mean Kane energy is 1 eV or more lies 1.41 eV higher.", "Direct absorption that is under 1 per μm, but can still matter in a thick piece, begins at the least direct gap of 7.34 eV.", "Some polarisation reaches 1 per μm at 7.81 eV, and at 8.65 eV all of them do, a spread of 0.84 eV. The first polarisation lies at 43° from a and the last at 17° from c, 89° apart.", "Up to 14 eV, the mean ε₂, smoothed, has a peak of 2.7 at 11.4 eV."]}, "run_times": {"this_property": ["HSE06 single point with band energies (40 atoms, 12 k-points, bands at 6 k-points): 53 s on 16 vCPUs (AMD EPYC).", "r²SCAN single point with independent-particle optics, 2 runs (40 atoms, 32 k-points): 24 s (1 k-point for the optics, 82 empty bands) and 10 min (128 empty bands) on 16 vCPUs (AMD EPYC).", "Together these used 3.0 vCPU-hours."]}}